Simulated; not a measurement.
{"formula": "LaCoGe2", "space_group": "Cmcm", "property": "Bader charges", "method": {"name": "r²SCAN, with Bader's analysis of the density", "program": "our DFT code", "known_error": "In our tests on over 100 crystals, our DFT code's and VASP's mean charges of an element differed by 0.01 e in the median, and by about 0.3 e at most, in perchlorates, where our DFT code's match a calculation with all the electrons."}, "notes": ["Sites are numbered by element in the order of the structure's list, and are given only where an element's atoms differ by 0.05 e or more.", "A Bader charge is not an oxidation state: in a salt it's usually smaller, and in an alloy it also counts how the atoms share the space.", "Our own script averages the atoms' charges, and gives any maximum of the density on a bond between two like atoms of a non-metal or metalloid to those atoms.", "Electrons between the atoms, as in an electride, count as an atom's unless the density has a maximum there."], "caution": "The crystal's structure or ground state is in some doubt; see the notes after the results.", "values": {"mean_charges_e": {"La": 1.51, "Co": -0.35, "Ge": -0.58}, "charges_of_unlike_sites_e": {"Ge1": -0.77, "Ge2": -0.4}, "mean_basin_volumes_Å3": {"La": 21.6, "Co": 14.5, "Ge": 20.8}}, "structure": {"cell": {"a": 4.322, "b": 17.032, "c": 4.217}, "sites": [["La", "4c", 0, 0.11, 0.25], ["Co", "4c", 0, 0.3194, 0.25], ["Ge", "4c", 0, 0.4561, 0.25], ["Ge", "4c", 0, 0.7499, 0.25]], "relaxed_in": "r²SCAN", "starting_structure": "a calculated one from the Materials Project"}, "ground_state": {"method": "r²SCAN", "program": "our DFT code", "energy_above_hull_meV_per_atom": 0, "magnetic_order": "antiferromagnetic"}, "notes_on_the_results": {"notes": ["The remaining notes are on the crystal's structure and ground state.", "Only some starts reach its moments, and DFT often gives such a metal moments that the real one lacks, so this one's may not be real.", "In its magnetic order, a distortion strains the crystal by up to 0.3%, which is averaged out in the structure that is given."]}, "run_times": {"this_property": ["Our DFT code, r²SCAN single point with Bader charges (16 atoms, 280 k-points, spin-polarised): 2.1 min on 16 vCPUs (AMD EPYC)."]}}